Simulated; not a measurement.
{"formula": "Li2PbGeBr6", "space_group": "R3", "property": "relaxed structure and formation energy", "method": {"name": "r²SCAN+rVV10", "program": "dft"}, "notes": ["A learned potential took the relaxation's first steps, and DFT finished it. No distortion of lower symmetry was looked for, except any that an order of spins or orbitals brings, so the crystal may be unstable against one.", "The values with spin–orbit coupling rest on a further run, with no atom moved. All the others leave it out. In our tests on four compounds of Pb, formation energies lay 0.12 eV per atom below measured enthalpies on average without the coupling, and 0.03 below with it.", "The hull is built from a list of measured and predicted phases of these elements, in the same method. Most of those were relaxed by a learned potential and then loosely by DFT, which in a few left the potential's cell as it was.", "Without spin–orbit coupling, which lowers free atoms of Tl, Pb, Bi and Po, the cohesive energy is too high.", "A label such as Li1 counts that element's sites, in the structure's order.", "The formation energy is relative to bcc Li, fcc Pb, diamond Ge and solid Br₂.", "Our list of phases has no other structure of this formula, so none was compared.", "Without spin–orbit coupling, the gap in r²SCAN+rVV10 of a halide of Tl or Pb is typically about 10% too narrow.", "With spin–orbit coupling a gap in r²SCAN+rVV10 is usually too narrow, so it needn't be nearer the real one than the gap without."], "values": {"formation_energy_eV_per_atom": -1.149, "energy_above_hull_meV_per_atom": 30, "cohesive_energy_eV_per_atom": 3.08, "band_gap_eV": 3.2, "gap_is_direct": false, "least_direct_gap_eV": 3.31, "density_g_per_cm3": 4.61, "volume_Å3_per_atom": 27.83, "magnetic_order": "none", "formation_energy_with_spin_orbit_eV_per_atom": -1.119, "band_gap_with_spin_orbit_eV": 2.63, "least_direct_gap_with_spin_orbit_eV": 2.66, "dimensions_of_bonding": 3, "is_polar": true, "nearest_neighbours_Å": {"Li–Br": 2.6, "Ge–Br": 2.66, "Pb–Br": 2.95}, "neighbours": {"Li1": "6 Br (3 at 2.70 and 3 at 2.75 Å) [LiBr₆ octahedron, angles 86 to 93°]", "Li2": "6 Br (3 at 2.60 and 3 at 2.91 Å) [LiBr₆ octahedron, uneven bonds, angles 78 to 100°]", "Pb": "6 Br (3 at 2.95 and 3 at 3.11 Å) [PbBr₆ octahedron, angles 81 to 104°]", "Ge": "6 Br (3 at 2.66 and 3 at 3.03 Å)", "Br1": "2 Li at 2.60 and 2.75 Å, 1 Pb at 2.95 Å and 1 Ge at 3.03 Å", "Br2": "1 Ge at 2.66 Å, 2 Li at 2.70 and 2.91 Å and 1 Pb at 3.11 Å"}, "shortest_distances_of_other_pairs_Å": {"Li–Pb": 3.57, "Li–Ge": 3.62}, "lowest_mixture_of_other_formulas": [{"formula": "LiBr", "space_group": "Fm-3m", "share_of_atoms": 0.4, "formation_energy_eV_per_atom": -1.736, "structure_is_from": "the Materials Project"}, {"formula": "GeBr2", "space_group": "P2_1/c", "share_of_atoms": 0.3, "formation_energy_eV_per_atom": -0.563, "structure_is_from": "the Materials Project"}, {"formula": "PbBr2", "space_group": "Pnma", "share_of_atoms": 0.3, "formation_energy_eV_per_atom": -1.055, "structure_is_from": "the Materials Project"}], "energy_above_that_mixture_meV_per_atom": 30}, "structure": {"cell": {"a": 7.114, "c": 19.051}, "sites": [["Li", "3a", 0, 0, 0], ["Li", "3a", 0, 0, 0.4831], ["Pb", "3a", 0, 0, 0.1874], ["Ge", "3a", 0, 0, 0.6731], ["Br", "9b", 0.0067, 0.3726, 0.7519], ["Br", "9b", 0.0113, 0.6078, 0.2549]], "relaxed_in": "r²SCAN+rVV10", "before_relaxation": {"source": "a calculated one from the Alexandria database", "space_group": "R3", "cell": {"a": 7.225, "c": 19.654}, "sites": [["Li", "3a", 0, 0, 0], ["Li", "3a", 0, 0, 0.4811], ["Pb", "3a", 0, 0, 0.1843], ["Ge", "3a", 0, 0, 0.672], ["Br", "9b", 0.0083, 0.3702, 0.7532], ["Br", "9b", 0.0141, 0.6162, 0.2573]]}}, "notes_on_the_results": {"notes": ["Through its 6 Br, Li1 shares a face with 1 Pb, edges with 3 Ge, and corners with 6 Li (Li–Br–Li 138 to 148°) and 3 Pb. Through its 6 Br, Li2 shares a face with 1 Ge, edges with 3 Pb, and corners with 6 Li (Li–Br–Li 138 to 148°) and 3 Ge. Through its 6 Br, Pb shares a face with 1 Li, edges with 3 Li, and corners with 3 Li and 6 Ge. Through its 6 Br, Ge shares a face with 1 Li, edges with 3 Li, and corners with 3 Li and 6 Pb.", "No moments survive from a start with parallel spins.", "The band gap is indirect, from Γ to a point near k = (0.34, −0.27, 0.49). The least direct gap lies at a point near k = (0, 0.06, 0.11). Here k is in the reciprocal axes of the conventional cell."], "on_the_method": {"known_error": "On compounds with a large volume per atom in our tests, it missed measured formation enthalpies by 0.06 eV per atom and volumes by 1.7% on average. Its competing phases and elements may have used any of our builds. Put on one zero, their energies agreed within 0.13 meV per atom in nine of ten, but about one magnetic run in fifty ended in another state."}}, "run_times": {"relaxation_and_ground_state": ["The learned potential PET-MAD, first guess at the structure, which DFT may not use (10 atoms): 12 s on 4 vCPUs (Intel Xeon).", "r²SCAN+rVV10 single point, 3 runs (10 atoms): from 3 s (25 k-points) to 13 s (162 k-points) on 4 vCPUs, summing to 23 s.", "r²SCAN+rVV10 relaxation (10 atoms, 50 k-points, 9 steps): 12 s on 16 vCPUs (Intel Xeon).", "r²SCAN+rVV10 single point with band energies, 2 runs (10 atoms, 50 k-points): 11 s (bands at 30 k-points) and 25 s (bands at 41 k-points) on 4 vCPUs (Intel Xeon).", "r²SCAN+rVV10 single point with band energies (10 atoms, 50 k-points, bands at 47 k-points): 8 s on 16 vCPUs (Intel Xeon).", "r²SCAN+rVV10+SOC single point with band energies, 2 runs (10 atoms, 25 k-points): 12 s (bands at 10 k-points) and 25 s (with a search for the band edges over many further k-points) on 16 vCPUs (Intel Xeon).", "Together these used 20 vCPU-minutes."]}}